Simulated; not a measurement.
{"formula": "Na4Pu3MoN8", "space_group": "Cm", "property": "band gap", "method": {"name": "HSE06, without phonons or spin–orbit coupling", "program": "dft", "known_error": "We have no test on such magnets, and in our tests on four magnetic dioxides of actinides HSE06 missed the measured gap by 0.3 eV on average."}, "notes": ["Whether the gap is direct is left open, since the calculated cell is nearly 4 copies of a smaller one, whose bands it folds together.", "Spin–orbit coupling, which is left out, splits a partly filled f shell, and may change this gap markedly.", "The remaining notes are on the crystal's structure and ground state.", "A partly filled 5f shell has several states in r²SCAN, and a calculation can end in one that is up to 0.1 eV per atom above the lowest, with another gap and another ranking of the magnetic orders. In our tests, r²SCAN's volumes for metals with moments on plutonium ran from 6% too small to 10% too large. An order of the 5f electrons can distort a crystal far more here than it really does: in our tests it strained a cubic one by 3.5%.", "The ground state's moments on plutonium are the spins alone, without the orbital moments that spin–orbit coupling brings. The real moments on plutonium, and their order, may be quite different, and in many such metals they vanish.", "r²SCAN puts the filled 5f levels of plutonium too high and the empty ones too low, so the real gap may be much wider than r²SCAN's.", "r²SCAN can choose the wrong magnetic order, or give one to a crystal that really has none."], "caution": "Some of these results are doubtful; see the notes after them.", "structure": {"cell": {"a": 11.987, "b": 6.614, "c": 6.811, "beta": 123.98}, "sites": [["Na", "2a", 0, 0, 0], ["Na", "2a", 0.4962, 0, 0.0035], ["Na", "4b", 0.2484, 0.2607, 0.0111], ["Pu", "2a", 0.4983, 0, 0.5034], ["Pu", "4b", 0.2494, 0.2522, 0.4984], ["Mo", "2a", 0.026, 0, 0.5281], ["N", "2a", 0.2102, 0, 0.711], ["N", "2a", 0.2648, 0, 0.3051], ["N", "2a", 0.7363, 0, 0.6915], ["N", "2a", 0.739, 0, 0.2886], ["N", "4b", 0.0129, 0.2261, 0.3208], ["N", "4b", 0.4807, 0.2608, 0.6877]], "relaxed_in": "r²SCAN", "starting_structure": "a calculated one from the Alexandria database"}, "values": {"band_gap_eV": 0.32, "gap_type": null, "least_direct_gap_eV": null, "band_gap_with_spin_orbit_eV": null}, "ground_state": {"method": "r²SCAN", "program": "dft", "energy_above_hull_meV_per_atom": 55, "band_gap_eV": 0.08, "band_gap_with_spin_orbit_eV": 0.1, "magnetic_order": "ferromagnetic", "kind_of_order_is_decided_in_this_method": false}, "notes_on_the_results": {"notes": ["HSE06 can hold up moments and open a false gap in a compound of a 4d or 5d metal that is really a metal, as many ruthenates and molybdates are.", "HSE06 with spin–orbit coupling isn't set up here for magnets. The change that the coupling makes in r²SCAN would leave a gap of 0.34 eV, but what it does to this partly filled shell there needn't hold in HSE06.", "The remaining notes are on the crystal's structure and ground state.", "The crystal's relaxation began in space group R-3m with 16 atoms in the primitive cell, and didn't keep that symmetry.", "The magnetic order is undecided, since an order that lay near or below parallel spins in rougher runs has no final run on this structure."]}, "run_times": {"this_property": ["HSE06 single point with band energies, 5 runs (16 atoms, 36 k-points, spin-polarised): from 20 min (bands at 11 k-points) to 33 min (bands at 16 k-points) on 16 vCPUs (Intel Xeon), summing to 2.0 h.", "PBEsol+U single point, 2 runs (16 atoms, 16 k-points, spin-polarised): 44 to 91 s each on 4 vCPUs (Intel Xeon).", "PBEsol+U search for the lowest filling of the orbitals (16 atoms, 16 k-points, spin-polarised, light settings): 3.5 min on 4 vCPUs (Intel Xeon).", "Together these used 33 vCPU-hours."]}}